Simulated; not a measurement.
{"formula": "MgIr2Ga", "space_group": "P4/mmm", "property": "Mössbauer parameters", "of": {"nucleus": "193Ir"}, "method": {"name": "r²SCAN", "program": "dft", "known_error": "These runs use's own PAW data, which differ from the ground state's."}, "notes": ["Spin–orbit coupling is left out, which can move the gradients at and beside Ir. In our tests it moved some heavy elements' by next to nothing, and Bi's in Bi₂Se₃ by over half."], "values": {"sites": {"Ir": {"isomer_shift_mm_per_s": -0.79, "quadrupole_splitting_mm_per_s": -0.18, "Vzz_1e21_V_per_m2": -1.16, "asymmetry": 0, "Vzz_axis": "along c (towards a neighbouring Ir)"}}}, "structure": {"cell": {"a": 3.046, "c": 6.124}, "sites": [["Mg", "1a", 0, 0, 0], ["Ir", "2h", 0.5, 0.5, 0.2636], ["Ga", "1b", 0, 0, 0.5]], "relaxed_in": "r²SCAN", "starting_structure": "a calculated one from the Open Quantum Materials Database"}, "ground_state": {"method": "r²SCAN", "program": "dft", "energy_above_hull_meV_per_atom": 8, "magnetic_order": "none"}, "notes_on_the_results": {"notes": ["The parameters are for atoms at rest. Velocities are for the γ ray of 73 keV. The splitting has the sign of eQVzz, for the ground level's tabulated quadrupole moment Q of +751 mb (Stone, IAEA, INDC(NDS)-0833, 2021).", "At Ir, a coarser mesh of k-points changes the quadrupole splitting by 0.02 mm/s.", "By Löwdin's projections in the DFT code, Ir's d orbitals hold 8.33 electrons, and dxy + dx²−y² − (dxz + dyz)/2 − dz² is −0.05, with z along the axis of Vzz. These counts move charge from anions to cations, so they compare only between sites with like neighbours, and to about 0.03 electron. A positive imbalance makes Vzz more positive, but uneven p orbitals, which aren't counted, often outweigh it.", "The isomer shift is against Ir metal, from the density at the nucleus by a straight line that is fitted to the measured shifts of 7 sites. So few sites make the known error itself unsure, and five of them are complex ions, which we calculated in salts of our own choice.", "The remaining notes are on the crystal's structure and ground state.", "The crystal lies 8 meV per atom above another structure of this formula, one from the Materials Project in space group Fm-3m."]}, "run_times": {"this_property": ["r²SCAN single point with electric field gradients (4 atoms, 17,496 k-points): 1.7 min on 4 vCPUs (Intel Xeon).", "r²SCAN single point with electric field gradients on a coarser k-mesh as a check (4 atoms, 7,056 k-points): 45 s on 4 vCPUs (Intel Xeon).", "r²SCAN single point (4 atoms, 3,584 k-points): 25 s on 4 vCPUs (Intel Xeon).", "Together these used 11 vCPU-minutes."]}}